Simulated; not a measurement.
{"formula": "Mn2SnS6", "space_group": "C2/m", "property": "band gap and magnetic moments under pressure", "method": {"name": "r²SCAN+rVV10, from cells of slightly less and more volume with the shape and atoms relaxed, at 0 K", "program": "dft", "known_error": "In our tests of r²SCAN on nine mostly stiff crystals without moments, the gap's dE/d ln V was on average 1.0 eV from the measured one and its dE/dP 7 meV per GPa, though a soft crystal's error per GPa can be many times that, and those tests say nothing of a magnet's slopes."}, "notes": ["Its molecules, chains or layers are only weakly bound to one another, so the modulus, and any slope per GPa, is rough.", "The slopes leave out spin–orbit coupling, which can change them.", "The remaining notes are on the crystal's structure and ground state.", "Without a U, the gap in r²SCAN+rVV10 of a compound with moments on an open d shell can be several times too narrow.", "r²SCAN+rVV10 can choose the wrong magnetic order, or give one to a crystal that really has none."], "caution": "The crystal's structure or ground state is in some doubt; see the notes after the results.", "structure": {"cell": {"a": 13.09, "b": 3.481, "c": 8.176, "beta": 105.53}, "sites": [["Mn", "4i", 0.3286, 0, 0.6633], ["Sn", "2a", 0, 0, 0], ["S", "4i", 0.1499, 0, 0.5193], ["S", "4i", 0.1981, 0, 0.1547], ["S", "4i", 0.5156, 0, 0.784]], "relaxed_in": "r²SCAN+rVV10", "starting_structure": "a calculated one from the Alexandria database"}, "values": {"gap_slope_with_pressure_meV_per_GPa": -150, "gap_slope_with_log_volume_eV": 4.01, "least_direct_gap_slope_with_log_volume_eV": 4.82, "log_moment_slope_with_log_volume": 0.25, "hydrostatic_bulk_modulus_GPa": 26.8}, "ground_state": {"method": "r²SCAN+rVV10", "program": "dft", "energy_above_hull_meV_per_atom": 28, "band_gap_eV": 0.76, "band_gap_with_spin_orbit_eV": 0.76, "magnetic_order": "antiferromagnetic"}, "notes_on_the_results": {"notes": ["With 2% less and more volume (steps of 0.02 in ln V), and the shape and atoms relaxed, in the same magnetic order, the pressure changes by +0.60 and −0.48 GPa, which is a bulk modulus of 26.8 GPa. Each 1% of volume changes a by 0.71%, b by 0.08% and c by 0.39%, and the angles too.", "The r²SCAN+rVV10 gap changes by −83 meV when squeezed and by +78 meV when stretched, so dE/d ln V is 4.01 eV and dE/dP is −149.5 meV per GPa.", "The least direct gap changes by −100 meV when squeezed and by +93 meV when stretched, so its dE/d ln V is 4.82 eV and its dE/dP is −179.5 meV per GPa.", "The integral of the spin density's size, which is 0.83 μB per atom, changes by −0.51% when squeezed and by +0.47% when stretched, so d ln m/d ln V is 0.25.", "The remaining notes are on the crystal's structure and ground state.", "The crystal's relaxation moved far from the starting structure."]}, "run_times": {"this_property": ["r²SCAN+rVV10 relaxation in a fixed cell, 9 runs (18 atoms, 108 k-points, spin-polarised): from 18 s (2 steps) to 34 s (4 steps) on 16 vCPUs (AMD EPYC), summing to 3.9 min.", "r²SCAN+rVV10 single point with band energies, 3 runs (18 atoms, 108 k-points, spin-polarised): from 18 s (bands at 44 k-points) to 20 s (bands at 43 k-points) on 16 vCPUs (AMD EPYC), summing to 57 s.", "Together these used 78 vCPU-minutes."]}}